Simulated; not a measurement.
{"formula": "Hf3Ti4Sn2", "space_group": "C2/m", "property": "plasma frequency and Fermi velocity", "method": {"name": "r²SCAN", "program": "The DFT code and BoltzTraP2 26.3.1", "known_error": "In our tests on 28 metals, its plasma frequencies missed the measured ones by 13% in the median and were mostly too high, most of all in the magnets Fe and FeSn, at 1.7 and 2.6 times the measured."}, "notes": ["BoltzTraP2 interpolated the bands from 2450 irreducible k-points. The sums over the Fermi surface are at 300 K, without spin–orbit coupling, averaged over magnetic domains. The plasma frequency is Drude's, unscreened. All electrons are taken to have one mean free path λ, which isn't calculated. Correlations that make electrons heavier are left out.", "These are the figures of the magnetic order that is given, and can change much with that order.", "The remaining notes are on the crystal's structure and ground state.", "r²SCAN can give a metal moments that are too large, or that the real one lacks, and can choose the wrong order."], "caution": "The crystal's structure or ground state is in some doubt; see the notes after the results.", "values": {"plasma_frequency_eV": 1.54, "rms_fermi_velocity_1e5_m_per_s": 1.8, "resistivity_times_mean_free_path_1e-16_ohm_m2": 40.4, "lowest_plasma_frequency_eV": 1.14, "highest_plasma_frequency_eV": 1.76, "resistivity_times_mean_free_path_along_best_axis_1e-16_ohm_m2": 32.0, "resistivity_times_mean_free_path_along_worst_axis_1e-16_ohm_m2": 66.9}, "structure": {"cell": {"a": 10.076, "b": 4.015, "c": 9.495, "beta": 111.97}, "sites": [["Hf", "2a", 0, 0, 0], ["Hf", "4i", 0.341, 0, 0.4532], ["Ti", "4i", 0.0062, 0, 0.6829], ["Ti", "4i", 0.3314, 0, 0.1076], ["Sn", "4i", 0.3291, 0, 0.7779]], "relaxed_in": "r²SCAN", "starting_structure": "a calculated one from the Alexandria database"}, "ground_state": {"method": "r²SCAN", "program": "dft", "energy_above_hull_meV_per_atom": 66, "magnetic_order": "antiferromagnetic"}, "notes_on_the_results": {"notes": ["The plasma frequency is 1.76 eV along b, 1.66 at 3° from [101] and 1.14 along [10−1], with a root mean square of 1.54. On their own k-mesh, these sums have 0.56 states per eV and atom at the Fermi level.", "The resistivity times λ is 32.0 × 10⁻¹⁶ Ω m² along b, 35.7 along [101] and 66.9 at 2° from [10−1], with a harmonic mean of 40.4.", "The remaining notes are on the crystal's structure and ground state.", "In its magnetic order, a distortion shifts atoms by up to 0.01 Å, which is averaged out in the structure that is given."]}, "run_times": {"this_property": ["r²SCAN single point with band energies, 12 runs (18 atoms, 270 k-points, spin-polarised): from 98 s (bands at 122 k-points) to 5.8 min (bands at 451 k-points) on 16 vCPUs, summing to 45 min.", "BoltzTraP2, band interpolation and Boltzmann transport, 4 runs (18 atoms, 24 bands): from 4 s (122 irreducible k-points) to 32 s (2,450 irreducible k-points) on 4 vCPUs, summing to 48 s.", "Together these used 12 vCPU-hours."]}}